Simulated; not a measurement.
{"formula": "NaSnSb", "space_group": "P6_3mc", "property": "relaxed structure and formation energy", "method": {"name": "r²SCAN+rVV10", "program": "dft"}, "notes": ["A learned potential took the relaxation's first steps, and DFT finished it. No distortion of lower symmetry was looked for, except any that an order of spins or orbitals brings, so the crystal may be unstable against one.", "The values with spin–orbit coupling rest on a further run, with no atom moved. All the others leave it out.", "The hull is built from a list of measured and predicted phases of these elements, in the same method. Most of those were relaxed by a learned potential and then loosely by DFT, which in a few left the potential's cell as it was.", "The formation energy is relative to bcc Na, grey Sn and rhombohedral Sb.", "Our list of phases has no other structure of this formula, so none was compared.", "The relaxed crystal is itself among the listed phases, one from the Materials Project."], "caution": "Some of these results are doubtful; see the notes after them.", "structure": {"cell": {"a": 4.296, "c": 11.704}, "sites": [["Na", "2b", "1/3", "2/3", 0], ["Sn", "2a", 0, 0, 0.1919], ["Sb", "2b", "1/3", "2/3", 0.3178]], "relaxed_in": "r²SCAN+rVV10", "before_relaxation": {"source": "a calculated one from the Materials Project", "space_group": "P6_3mc", "cell": {"a": 4.326, "c": 11.77}, "sites": [["Na", "2b", "1/3", "2/3", 0], ["Sn", "2a", 0, 0, 0.1923], ["Sb", "2b", "1/3", "2/3", 0.3172]]}}, "values": {"formation_energy_eV_per_atom": -0.308, "energy_above_hull_meV_per_atom": 0, "cohesive_energy_eV_per_atom": 2.77, "band_gap_eV": 0.0, "states_at_fermi_level_per_eV_per_atom": 0.03, "unenhanced_sommerfeld_coefficient_mJ_per_K2_per_mol_of_atoms": 0.06, "density_g_per_cm3": 4.68, "volume_Å3_per_atom": 31.18, "magnetic_order": "none", "formation_energy_with_spin_orbit_eV_per_atom": -0.308, "band_gap_with_spin_orbit_eV": 0.0, "states_at_fermi_level_with_spin_orbit_per_eV_per_atom": 0.03, "dimensions_of_bonding": 3, "is_polar": true, "nearest_neighbours_Å": {"Sn–Sb": 2.88, "Na–Sb": 3.27}, "neighbours": {"Na": "3 Sb at 3.27 Å and 3 Sn at 3.35 Å [1 more Sb at 3.72 Å]", "Sn": "3 Sb at 2.88 Å and 3 Na at 3.35 Å", "Sb": "3 Sn at 2.88 Å and 3 Na at 3.27 Å [1 more Na at 3.72 Å]"}, "lowest_mixture_of_other_formulas": [{"formula": "NaSn2Sb2", "space_group": "R-3m", "share_of_atoms": 0.476, "formation_energy_eV_per_atom": -0.203, "structure_is_from": "our own calculations"}, {"formula": "Na5SnSb3", "space_group": "P2_1/c", "share_of_atoms": 0.429, "formation_energy_eV_per_atom": -0.479, "structure_is_from": "the Materials Project"}, {"formula": "Sn", "share_of_atoms": 0.095}], "energy_above_that_mixture_meV_per_atom": -6}, "notes_on_the_results": {"notes": ["The states at the Fermi level are averaged over about 0.1 eV. Its bands overlap so little that this average may be what gives it most of them, so they and the Sommerfeld coefficient are only rough.", "No moments survive from a start with parallel spins.", "Any gap is under 0.05 eV, as the valence and conduction bands touch or nearly do. They are at most 0.04 eV apart.", "With spin–orbit coupling it has no gap, as the valence and conduction bands overlap by at least 0.08 eV.", "Its bands, in r²SCAN+rVV10, touch or overlap only slightly, and that functional can close a real gap."], "on_the_method": {"known_error": "On compounds with a large volume per atom in our tests, it missed measured formation enthalpies by 0.06 eV per atom and volumes by 1.7% on average. Its competing phases and elements may have used any of our builds. Put on one zero, their energies agreed within 0.13 meV per atom in nine of ten, but about one magnetic run in fifty ended in another state."}}, "run_times": {"relaxation_and_ground_state": ["The learned potential PET-MAD, first guess at the structure, which DFT may not use (6 atoms): 14 s on 4 vCPUs (Intel Xeon).", "r²SCAN+rVV10 single point, 5 runs (6 atoms): from 7 s (108 k-points, spin-polarised, light settings) to 20 s (720 k-points) on 4 vCPUs, summing to 57 s.", "r²SCAN+rVV10 relaxation (6 atoms, 324 k-points, 6 steps): 11 s on 16 vCPUs (AMD EPYC).", "r²SCAN+rVV10 single point with band energies, 3 runs (6 atoms, 147 k-points): from 12 s (bands at 19 k-points) to 17 s (bands at 83 k-points) on 4 vCPUs, summing to 41 s.", "r²SCAN+rVV10 single point with band energies (6 atoms, 147 k-points, bands at 322 k-points): 11 s on 16 vCPUs (AMD EPYC).", "r²SCAN+rVV10 single point with density of states (6 atoms, 147 k-points, 1,176-point k-mesh for the density of states): 31 s on 4 vCPUs (Intel Xeon).", "r²SCAN+rVV10+SOC single point with density of states (6 atoms, 147 k-points, 1,176-point k-mesh for the density of states): 36 s on 16 vCPUs (AMD EPYC).", "r²SCAN+rVV10+SOC single point with band energies (6 atoms, 147 k-points, bands at 11 k-points): 5 s on 16 vCPUs (AMD EPYC).", "Together these used 26 vCPU-minutes."]}}